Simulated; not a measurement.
{"formula": "CuAl", "space_group": "P2_12_12_1", "property": "optical response and colour of a metal", "method": {"name": "r²SCAN", "program": "dft", "known_error": "In our tests on 21 metals, its reflectance near 633 nm missed the measured one by 4 percentage points in the median, but by 19 to 28 in copper, TiN and AuAl₂, and in an earlier test by 38 in VN."}, "notes": ["The spectrum is that of independent particles, without local fields or spin–orbit coupling. The free electrons' damping isn't calculated, but taken as 0.1 eV. The transitions between bands are smeared by 0.1 eV, and their lifetimes, which would smooth peaks and dips, are left out.", "A reflectance is a flat surface's at normal incidence, and the colour is that of its mirror reflection in daylight. They and ε are means over polarisations. The film is free-standing and has that mean ε, and the sunlight is AM1.5G. The sphere is far smaller than the wavelength, and a value for a range is a mean over photon energy.", "r²SCAN puts the filled d bands of Cu too high, so any transitions from them begin too low, in a true metal by some tenths of an eV.", "The lowest plasmon is taken as the first energy at which ε₁ rises through zero with an ε₂ under 2, or under 5 if that zero is sharp. The strongest peak of energy loss can lie far higher. Over 8 eV ε₁ often grazes zero, so the plasmon can be many eV wide, and another zero could have counted. Its energy hasn't been tested against measurement."], "caution": "The crystal's structure or ground state is in some doubt; see the notes after the results.", "values": {"unscreened_plasma_energy_of_free_electrons_eV": 3.8, "least_unscreened_plasma_energy_over_polarisations_eV": 3.54, "polarisation_of_plasmon_and_onset": "along c", "lowest_plasmon_eV": 16.33, "interband_onset_eV": null, "reflectance_percent": {"450 nm": 74, "550 nm": 75, "633 nm": 74, "650 nm": 74}, "permittivity_at_633_nm": {"ε1": -22, "ε2": 44}, "interband_ε2": {"0.5 eV": 99, "0.75 eV": 82, "1 eV": 70, "1.25 eV": 66, "1.5 eV": 66, "2 eV": 42, "3 eV": 14, "5 eV": 6.3}, "plasmonic_quality_−ε1/ε2_at_633_nm": 0.5, "colour_CIELAB": {"L*": 89, "a*": -1, "b*": 1, "C*": 1}, "sunlight_absorbed_by_an_opaque_piece_percent": 27, "daylight_through_a_10_nm_film_percent": 10, "width_of_hyperbolic_range_eV": 0.0, "absorption_of_a_small_sphere_in_water_um2_per_um3": {"400 to 700 nm": 7.9, "700 to 1350 nm": 2.2}, "mean_interband_ε2_from_800_to_2500_nm": 74}, "structure": {"cell": {"a": 4.666, "b": 4.945, "c": 9.237}, "sites": [["Cu", "4a", 0.1756, 0.0016, 0.3209], ["Cu", "4a", 0.1835, 0.3146, 0.5582], ["Al", "4a", 0.1562, 0.1783, 0.0624], ["Al", "4a", 0.1629, 0.5123, 0.8043]], "relaxed_in": "r²SCAN", "starting_structure": "a calculated one from the Alexandria database"}, "ground_state": {"method": "r²SCAN", "program": "dft", "energy_above_hull_meV_per_atom": 95, "magnetic_order": "none"}, "notes_on_the_results": {"notes": ["The free electrons' plasma energy is 3.80 eV (3.5 along a, 3.9 along b and 3.9 along c). The plasmon is given for light polarised along c, where the crystal conducts best. That polarisation's ε₁ first rises through zero at 0.96 eV, but with an ε₂ of 59 that is too damped to count as a plasmon. The lowest zero that is sharp, or has little loss, is the plasmon at 16.33 eV.", "For light polarised along c, the ε₂ of the transitions between bands is already over 1 at 0.3 eV, the lowest energy that is looked at, so no onset is given. A clear window, in which it stays under 1 just above the plasmon, is looked for only where the plasmon lies under 5 eV.", "At 633 nm, depending on the polarisation, it reflects 75% along a, 76% along b and 72% along c, a contrast of 4 points.", "The absorption of a small sphere of it in water has no strong, clear peak between 0.5 and 5 eV, but rises to 83 μm² per μm³ by 5 eV. The sphere's plasmon needs ε₁ near −3.5 and a small ε₂.", "From 0.41 eV to 1.17 eV, ε₁ is negative for one polarisation and positive for another, and that is the widest of several such stretches. But to count as hyperbolic it has to be larger in size than ε₂ in both, and no such range is 0.05 eV wide. Within that stretch it comes nearest at 0.88 eV, where ε is 36 + 82i along a, −13 + 82i along b and −3.9 + 66i along c.", "The remaining notes are on the crystal's structure and ground state.", "The crystal lies 95 meV per atom above another structure of this formula, a measured one (COD 9017528) in space group C2/m."]}, "run_times": {"this_property": ["r²SCAN single point with independent-particle optics (16 atoms, 294 k-points, 147-point k-mesh for the optics, 157 bands, k·p interpolation between the k-points): 2.3 min on 4 vCPUs (AMD EPYC)."]}}